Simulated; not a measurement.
{"material": "amorphous Ti₈₈Nb₁₂ oxide", "family": "amorphous high-κ oxides", "design": {"base": "Ti", "second": "Nb", "second_percent": 12, "third": null, "third_percent": 0, "fourth": null, "fourth_percent": 0, "nitrogen": 0}, "nominal_atomic_percent": {"Nb": 3.92, "O": 67.32, "Ti": 28.76}, "method": "One cell of this glass, which learned potentials quenched from the melt and DFT then relaxed. One cell's values scatter about the glass's. Springs kept the hot anions from pairing. So fast a quench leaves more disorder than a real glass has, and the composition may really crystallise or unmix. VASP then calculated the cells in r²SCAN+rVV10 at one k-point, without spin. A cell counts as relaxed if no force is over 0.15 eV/Å. A learned potential proposes how the ions follow a strain or a field, and directions in which it slides are pinned. That can leave one cell's modulus a fifth too high. The moduli are Voigt's averages, an upper bound. Neighbours are counted within 1.32 times the cation's usual distance to its three nearest anions, and their means are over the cations. The mean bond length averages each kind of bond's median. The formation energy is from the elements' crystals and molecules, whose runs had their own cutoff and k-meshes, with no correction. The electrons' responses are plain r²SCAN's. The spectrum is of independent electrons on a finer mesh, with the empty bands raised by HSE06's shift. Tauc's line is fitted where α is 30,000 to 200,000 per cm, and no gap is given where it ends well below the cells' lowest transitions. The index is at 633 nm, from ε∞ in a finite field, with that spectrum's dispersion.", "check_against_measurements": {"summary": "Against measurements on dense films and bulk glasses of oxides and oxynitrides, this method's mean error, and its root-mean-square error in a change, were: density 1% low and 5% (45 cases); Young's modulus 18% low and 21% (29 cases); index 1% high and 3% (34 cases); dielectric constant κ 3% low and 37% (76 cases); Tauc gap 13% low and 23% (31 cases, and 1 with no value). Over amorphous materials of all sorts, they were 1% high and 2% for 50 bond lengths, and 1% high and 13% for 53 coordination numbers. No formation energy or thermal conductivity was compared.", "properties": {"density": {"bar": "met", "least_change_taken_as_resolved": "12%"}, "Young's modulus": {"bar": "missed, with an error in a change of 21% (23% among films), against a bar of 11% and 64% for predicting no change", "least_change_taken_as_resolved": "26%"}, "refractive index": {"bar": "missed, with an error in a change of 4.1% among films, against a bar of 3.5% and 19% for predicting no change", "least_change_taken_as_resolved": "7%"}, "dielectric constant κ": {"bar": "missed, with an error in a change of 37% (45% among films), against a bar of 15% and 90% for predicting no change", "least_change_taken_as_resolved": "57%"}, "Tauc gap": {"bar": "missed, with an error in a change of 23%, against a bar of 9% and 39% for predicting no change", "least_change_taken_as_resolved": "26%"}, "mean bond length": {"bar": "missed, with an error in a change of 2.7% among films, against a bar of 2% and 22% for predicting no change", "least_change_taken_as_resolved": "4%"}, "mean coordination number": {"bar": "missed, with an error in a change of 13% (15% among films), against a bar of 10% and 69% for predicting no change", "least_change_taken_as_resolved": "17%"}}}, "atoms_in_the_cell": {"Nb": 4, "O": 68, "Ti": 29}, "density_g_per_cm3": 3.815, "youngs_modulus_gpa": 90.055, "mean_coordination": 5.394, "mean_bond_length_angstrom": 1.925, "formation_energy_ev_per_atom": -3.226, "bulk_modulus_gpa": 69.184, "shear_modulus_gpa": 35.094, "failures": [], "structure_from_the_learned_potential": {"cubic_cell_side_angstrom": 10.733, "positions_angstrom": {"Nb": [[7.074, 6.263, 8.696], [6.453, 9.698, 5.742], [0.468, 6.911, 9.794], [0.422, 3.544, 0.733]], "O": [[9.51, 3.042, 1.512], [7.741, 9.799, 7.059], [5.639, 10.438, 10.174], [1.775, 4.51, 4.977], [7.908, 1.502, 2.232], [4.896, 0.093, 5.183], [8.113, 9.994, 1.028], [1.152, 9.174, 1.559], [6.693, 6.11, 3.613], [1.329, 10.205, 4.487], [7.991, 4.619, 8.486], [9.629, 10.221, 3.083], [0.756, 3.238, 7.206], [4.751, 5.098, 4.992], [10.272, 0.338, 0.448], [5.469, 10.37, 7.575], [2.955, 7.015, 5.341], [0.895, 1.506, 2.398], [6.564, 3.65, 2.636], [3.85, 8.903, 0.757], [7.27, 3.02, 10.663], [3.677, 1.841, 8.385], [5.194, 5.105, 1.145], [9.924, 8.116, 10.71], [4.714, 2.021, 0.617], [4.055, 4.01, 9.512], [7.968, 0.763, 9.503], [3.722, 7.213, 7.827], [5.578, 5.336, 7.662], [1.539, 8.494, 9.527], [9.667, 2.618, 9.872], [7.72, 3.216, 4.979], [10.012, 6.7, 8.498], [0.21, 5.274, 0.145], [0.599, 0.412, 8.11], [1.311, 2.678, 9.752], [2.907, 6.506, 10.67], [5.594, 8.004, 5.952], [5.812, 10.566, 2.261], [9.163, 7.568, 4.927], [10.666, 5.756, 6.005], [3.446, 0.689, 2.569], [2.484, 1.968, 4.546], [2.434, 3.186, 0.982], [3.497, 9.065, 3.632], [1.632, 5.731, 8.54], [0.142, 8.622, 6.776], [3.973, 6.539, 2.675], [7.513, 0.498, 4.808], [9.018, 2.178, 7.421], [7.853, 6.187, 10.484], [6.282, 2.572, 8.075], [10.216, 0.551, 5.706], [3.908, 3.605, 3.246], [4.536, 2.51, 6.151], [2.857, 0.45, 10.614], [7.873, 6.981, 7.198], [0.98, 6.835, 3.335], [7.33, 8.41, 9.394], [8.881, 7.796, 2.103], [3.274, 4.591, 6.958], [6.25, 7.772, 1.294], [9.743, 2.278, 4.123], [0.89, 4.158, 2.556], [5.287, 6.639, 9.795], [2.717, 10.609, 6.453], [9.238, 5.057, 3.468], [7.09, 8.941, 3.982]], "Ti": [[10.065, 9.458, 1.356], [5.274, 5.131, 3.194], [1.361, 4.856, 6.87], [5.88, 3.424, 0.949], [6.931, 10.132, 8.872], [2.575, 2.277, 2.675], [7.518, 10.535, 2.787], [3.445, 3.635, 5.063], [8.01, 7.346, 3.606], [4.665, 7.004, 0.792], [8.745, 1.33, 0.486], [3.194, 10.667, 4.307], [9.692, 7.226, 6.609], [3.119, 2.315, 10.144], [4.776, 3.533, 7.797], [8.418, 3.421, 3.271], [7.912, 2.865, 8.836], [2.227, 9.468, 0.149], [4.477, 6.599, 6.334], [2.704, 7.442, 3.654], [8.62, 1.773, 5.591], [0.786, 10.249, 6.475], [0.034, 2.061, 8.392], [4.186, 0.77, 6.955], [3.544, 5.908, 9.108], [0.063, 0.678, 3.793], [0.338, 5.264, 3.886], [7.859, 7.838, 0.43], [4.687, 0.028, 0.878]]}}, "structure_relaxed_by_dft": {"cubic_cell_side_angstrom": 10.742, "positions_angstrom": {"Nb": [[7.076, 6.275, 8.698], [6.469, 9.714, 5.755], [0.458, 6.915, 9.781], [0.413, 3.563, 0.738]], "O": [[9.511, 3.053, 1.513], [7.762, 9.791, 7.076], [5.662, 10.451, 10.196], [1.763, 4.495, 4.965], [7.926, 1.504, 2.254], [4.905, 0.087, 5.186], [8.115, 10.014, 1.023], [1.157, 9.202, 1.535], [6.695, 6.113, 3.601], [1.337, 10.23, 4.5], [7.991, 4.626, 8.504], [9.64, 10.223, 3.081], [0.748, 3.263, 7.213], [4.759, 5.086, 4.999], [10.276, 0.364, 0.475], [5.495, 10.399, 7.585], [2.946, 6.995, 5.36], [0.899, 1.531, 2.436], [6.567, 3.654, 2.623], [3.857, 8.916, 0.767], [7.268, 2.99, 10.675], [3.68, 1.836, 8.398], [5.193, 5.109, 1.143], [9.916, 8.135, 10.708], [4.705, 2.02, 0.616], [4.04, 4.02, 9.514], [7.991, 0.765, 9.505], [3.754, 7.19, 7.833], [5.592, 5.321, 7.657], [1.537, 8.492, 9.512], [9.67, 2.628, 9.874], [7.713, 3.21, 4.983], [9.999, 6.708, 8.491], [0.203, 5.288, 0.122], [0.607, 0.428, 8.121], [1.313, 2.703, 9.763], [2.913, 6.525, 10.698], [5.602, 8.012, 5.948], [5.821, 10.585, 2.263], [9.156, 7.557, 4.921], [10.684, 5.777, 6.007], [3.445, 0.655, 2.57], [2.53, 1.954, 4.558], [2.429, 3.166, 0.998], [3.5, 9.049, 3.647], [1.64, 5.761, 8.538], [0.132, 8.639, 6.771], [3.996, 6.538, 2.686], [7.524, 0.492, 4.826], [9.028, 2.185, 7.428], [7.849, 6.186, 10.494], [6.285, 2.571, 8.087], [10.23, 0.555, 5.714], [3.911, 3.604, 3.242], [4.543, 2.509, 6.164], [2.851, 0.449, 10.622], [7.864, 6.988, 7.192], [0.979, 6.854, 3.349], [7.335, 8.408, 9.402], [8.881, 7.823, 2.103], [3.272, 4.568, 6.944], [6.257, 7.782, 1.307], [9.746, 2.286, 4.137], [0.875, 4.21, 2.526], [5.291, 6.636, 9.813], [2.73, 10.6, 6.473], [9.242, 5.047, 3.487], [7.102, 8.963, 3.981]], "Ti": [[10.077, 9.46, 1.35], [5.274, 5.119, 3.198], [1.366, 4.876, 6.867], [5.876, 3.426, 0.942], [6.949, 10.146, 8.885], [2.602, 2.255, 2.669], [7.529, 10.537, 2.782], [3.438, 3.624, 5.068], [7.996, 7.361, 3.602], [4.671, 7.02, 0.809], [8.747, 1.334, 0.491], [3.211, 10.661, 4.318], [9.687, 7.243, 6.608], [3.116, 2.317, 10.148], [4.785, 3.539, 7.792], [8.421, 3.413, 3.275], [7.916, 2.87, 8.843], [2.24, 9.467, 0.123], [4.495, 6.6, 6.32], [2.715, 7.431, 3.669], [8.627, 1.779, 5.604], [0.793, 10.266, 6.488], [0.039, 2.079, 8.407], [4.193, 0.772, 6.966], [3.554, 5.911, 9.139], [0.053, 0.672, 3.806], [0.327, 5.283, 3.894], [7.865, 7.839, 0.425], [4.693, 0.023, 0.886]]}}, "run_times": ["melt and quench on the learned potential PET-MAD-S 1.6 (with VASP's single points, to correct its pressure), 4 runs (101 atoms): 4,571 to 5,472 s each on 4 vCPUs (AMD EPYC, Intel Xeon).", "r²SCAN+rVV10 relaxation in VASP, 6 runs (101 atoms): 389 to 7,276 s each on 16 vCPUs (AMD EPYC, Intel Xeon).", "r²SCAN response to a field in VASP, 4 runs (101 atoms): 1,120 to 1,563 s each on 16 vCPUs (AMD EPYC, Intel Xeon).", "r²SCAN+rVV10 force constants in VASP, 4 runs (101 atoms): 713 to 2,351 s each on 16 vCPUs (AMD EPYC).", "r²SCAN+rVV10 elastic constants in VASP, 6 runs (101 atoms): 888 to 2,995 s each on 16 vCPUs (AMD EPYC, Intel Xeon).", "HSE06 levels in VASP, 4 runs (101 atoms): 236 to 355 s each on 16 vCPUs (AMD EPYC, Intel Xeon).", "r²SCAN optical spectrum in VASP, 4 runs (101 atoms): 404 to 1,074 s each on 16 vCPUs (AMD EPYC).", "melt and quench on the learned potential PET-MAD-S 1.6, 2 runs (101 atoms): 8,008 to 8,688 s each on 4 vCPUs (AMD EPYC)."]}